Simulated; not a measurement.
{"formula": "TlY(AsO4)2", "space_group": "I-4m2", "property": "spin–orbit splittings at the band edges", "method": {"name": "r²SCAN with spin–orbit coupling", "program": "dft", "known_error": "In our tests on 11 semiconductors with no atom heavier than tellurium, r²SCAN's split-off energies were typically 5% under the measured ones (in Carrier and Wei, arXiv:cond-mat/0403409), while its gaps are usually too narrow, and its spin splittings have had only one test against measurement (Sakano et al., arXiv:1205.3005)."}, "notes": ["The bands, and so the gap, were made self-consistent with spin–orbit coupling, with no atom moved.", "Coordinates of k are in the reciprocal axes of the conventional cell.", "The remaining notes are on the crystal's structure and ground state.", "The gap in r²SCAN is typically 20 to 30% too narrow, by our tests."], "values": {"r²SCAN_gap_without_the_coupling_eV": 2.2, "r²SCAN_gap_with_the_coupling_eV": 2.21, "valence_top_at": "near k = (0, 0, 0.17)", "conduction_bottom_at": "Γ", "valence_spin_splitting_meV": 0, "conduction_spin_splitting_meV": 0, "conduction_spin_splitting_coefficient_α_eV_Å": "under 0.05"}, "structure": {"cell": {"a": 7.079, "c": 6.281}, "sites": [["Tl", "2a", 0, 0, 0], ["Y", "2c", 0, 0.5, 0.25], ["As", "2b", 0, 0, 0.5], ["As", "2d", 0, 0.5, 0.75], ["O", "8i", 0.1813, 0, 0.675], ["O", "8i", 0.3208, 0, 0.0716]], "relaxed_in": "r²SCAN", "starting_structure": "a calculated one from the Alexandria database"}, "ground_state": {"method": "r²SCAN", "program": "dft", "energy_above_hull_meV_per_atom": 14, "magnetic_order": "none"}, "notes_on_the_results": {"notes": ["Without the coupling, neither edge is a threefold level that lies clear of the other bands, so no split-off energy is given.", "Spins at the valence edge: the band's two branches lie within 1 meV of each other. The edge lies 0.167 Å⁻¹ from Γ, where time reversal makes them meet, and 6.4 meV higher than the band there. That is more than the splitting, so the edge has been moved by something else, and no linear coefficient describes it.", "Spins at the conduction edge: the band's two branches lie within 1 meV of each other. Near Γ they have no splitting that is linear in k, or one with a coefficient under 0.05 eV Å. The fit gives about 0.008, which is too small to be resolved here."]}, "run_times": {"this_property": ["r²SCAN+SOC single point with band energies (12 atoms, 4×4×4 k-mesh, with a search for the band edges over many further k-points): 36 s on 16 vCPUs (Intel Xeon)."]}}